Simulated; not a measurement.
{"formula": "HfTiNi4Al2", "space_group": "P4/mmm", "property": "optical response and colour of a metal", "method": {"name": "r²SCAN", "program": "dft", "known_error": "In our tests on 21 metals, its reflectance near 633 nm missed the measured one by 4 percentage points in the median, but by 19 to 28 in copper, TiN and AuAl₂, and in an earlier test by 38 in VN."}, "notes": ["The spectrum is that of independent particles, without local fields or spin–orbit coupling. The free electrons' damping isn't calculated, but taken as 0.1 eV. The transitions between bands are smeared by 0.1 eV, and their lifetimes, which would smooth peaks and dips, are left out.", "A reflectance is a flat surface's at normal incidence, and the colour is that of its mirror reflection in daylight. They and ε are means over polarisations. The film is free-standing and has that mean ε, and the sunlight is AM1.5G. The sphere is far smaller than the wavelength, and a value for a range is a mean over photon energy. The dip is the lowest clear local minimum from 390 to 750 nm, and its place is only rough.", "The lowest plasmon is taken as the first energy at which ε₁ rises through zero with an ε₂ under 2, or under 5 if that zero is sharp. The strongest peak of energy loss can lie far higher. Over 8 eV ε₁ often grazes zero, so the plasmon can be many eV wide, and another zero could have counted. Its energy hasn't been tested against measurement."], "structure": {"cell": {"a": 4.194, "c": 5.98}, "sites": [["Hf", "1a", 0, 0, 0], ["Ti", "1d", 0.5, 0.5, 0.5], ["Ni", "4i", 0, 0.5, 0.2647], ["Al", "1b", 0, 0, 0.5], ["Al", "1c", 0.5, 0.5, 0]], "relaxed_in": "r²SCAN", "starting_structure": "a calculated one from the Open Quantum Materials Database"}, "values": {"unscreened_plasma_energy_of_free_electrons_eV": 4.38, "polarisation_of_plasmon_and_onset": "none, as they are those of the mean ε", "lowest_plasmon_eV": 16.28, "interband_onset_eV": null, "reflectance_percent": {"450 nm": 43, "550 nm": 49, "633 nm": 39, "650 nm": 37}, "permittivity_at_633_nm": {"ε1": 9.7, "ε2": 11}, "dip_in_reflectance": {"wavelength_nm": 710, "reflectance_percent": 35}, "interband_ε2": {"0.5 eV": 45, "0.75 eV": 49, "1 eV": 26, "1.25 eV": 13, "1.5 eV": 9.6, "2 eV": 12, "3 eV": 14, "5 eV": 11}, "colour_CIELAB": {"L*": 74, "a*": -9, "b*": 2, "C*": 10}, "sunlight_absorbed_by_an_opaque_piece_percent": 47, "daylight_through_a_10_nm_film_percent": 25, "width_of_hyperbolic_range_eV": 0.0, "absorption_of_a_small_sphere_in_water_um2_per_um3": {"400 to 700 nm": 13, "700 to 1350 nm": 9.3}, "mean_interband_ε2_from_800_to_2500_nm": 27}, "ground_state": {"method": "r²SCAN", "program": "dft", "energy_above_hull_meV_per_atom": 10, "magnetic_order": "none"}, "notes_on_the_results": {"notes": ["The mean ε₁ first rises through zero at 1.57 eV, but with an ε₂ of 9.5 that is too damped to count as a plasmon. The lowest zero that is sharp, or has little loss, is the plasmon at 16.28 eV.", "Up to 8 eV, the mean ε₂ of the transitions between bands has local peaks of 20 at 2.4 eV and 17 at 3.5 eV. It is already over 1 at 0.3 eV, the lowest energy that is looked at, so no onset is given. A clear window, in which it stays under 1 just above the plasmon, is looked for only where the plasmon lies under 5 eV.", "Between 0.5 and 5 eV, a small sphere of it in water absorbs with its most prominent peak at 1.54 eV, where its cross-section for each volume is 16 μm² per μm³ and ε is −1.2 + 9.7i for the polarisation that absorbs most. By 5 eV that cross-section has risen further, to 51. The sphere's plasmon needs ε₁ near −3.5 and a small ε₂."]}, "run_times": {"this_property": ["r²SCAN single point with independent-particle optics (8 atoms, 576 k-points, 125 bands, k·p interpolation between the k-points): 85 s on 4 vCPUs (AMD EPYC)."]}}